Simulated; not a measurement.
{"formula": "Ti5Si3B", "space_group": "P6_3/mcm", "property": "surface energy and work function", "of": {"face": "(0 0 0 1)", "termination": "half a plane of Ti2B, with Ti3Si3 at 1.28 Å beneath it as cut"}, "method": {"name": "r²SCAN on a slab", "program": "dft", "known_error": "In our r²SCAN tests, work functions were 0.2 eV too low on average and up to 0.7 (37 faces of 16 crystals), and five elements' mean surface energies within 21% of measurement; compounds' are untested."}, "notes": ["The surface stress is rough: in our test on one face of a metal, it went from 0.8 to 1.9 N/m with the mesh and the thickness.", "The cut leaves half of one plane on each side, and a face that ends in a whole plane can have very different values.", "The cut breaks 28.6 Ti–Ti (2.56 to 3.17 Å), 24.5 Ti–Si (2.63 to 2.81 Å) and 6.1 Ti–B (2.24 Å) bonds per nm², for the two new faces together.", "The slab is bare and stoichiometric. A learned potential (PET-OMat) chose its cut and starting positions, from which r²SCAN relaxed it. A reconstruction may have been missed, and no other thickness was tried."], "values": {"surface_energy_J_per_m2": 2.28, "work_function_eV": 3.41, "tensile_surface_stress_averaged_over_directions_N_per_m": 0.9, "outer_atoms_move_out_from_slab_middle_A": {"Ti": -0.06, "B": -0.56}}, "structure": {"cell": {"a": 7.519, "c": 5.126}, "sites": [["Ti", "4d", "1/3", "2/3", 0], ["Ti", "6g", 0.2449, 0, 0.25], ["Si", "6g", 0.6012, 0, 0.25], ["B", "2b", 0, 0, 0]], "relaxed_in": "r²SCAN", "starting_structure": "a calculated one from the Open Quantum Materials Database", "slab": {"atoms": 72, "thickness_A": 10.3, "surface_cell": {"a": 7.52, "b": 13.02, "gamma": 90.0}}}, "ground_state": {"method": "r²SCAN", "program": "dft", "energy_above_hull_meV_per_atom": 33, "magnetic_order": "none"}, "notes_on_the_results": {"notes": ["Relaxing forms new B–B bonds of 1.90 Å.", "Another cut of this face gives 2.36 J/m², as the mean of its two sides."]}, "run_times": {"this_property": ["The learned potential PET-OMat, first guess at the structure, which DFT may not use (18 atoms): 8 s on 4 vCPUs (AMD EPYC).", "The learned potential PET-OMat, screening and relaxations of candidate slabs, 3 runs (at most 112 atoms): from 85 s (1 face) to 5.0 min (12 faces) on 16 vCPUs (AMD EPYC), summing to 8.8 min.", "r²SCAN relaxation in a fixed cell (36 atoms, 40 k-points, cell with vacuum, 4 steps): 96 s on 4 vCPUs (Intel Xeon Platinum 8375C).", "r²SCAN relaxation in a fixed cell, 4 runs (cell with vacuum): from 15 s (36 atoms, 25 k-points, 5 steps) to 4.3 min (108 atoms, 12 k-points, 9 steps) on 16 vCPUs, summing to 7.4 min.", "r²SCAN single point, 2 runs: 65 s (36 atoms, 88 k-points, cell with vacuum) and 67 s (18 atoms, 880 k-points) on 4 vCPUs (Intel Xeon 6975P-C).", "r²SCAN single point, 8 runs: from 11 s (18 atoms, 832 k-points) to 5.6 min (54 atoms, 48 k-points, cell with vacuum) on 16 vCPUs (Intel Xeon), summing to 14 min.", "Together these used 8.3 vCPU-hours.", "These runs were for 5 cuts of its faces together."]}}